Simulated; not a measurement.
{"formula": "Sc2FeRu3", "space_group": "R-3m", "property": "Mössbauer parameters", "of": {"nucleus": "99Ru"}, "method": {"name": "r²SCAN", "program": "dft", "known_error": "In our tests its isomer shifts missed 11 measured ones by 0.06 mm/s on average, of a range of 1.9."}, "notes": ["The parameters are for atoms at rest. Velocities are for the γ ray of 89.4 keV. The coupling is eQVzz, for the excited level's tabulated quadrupole moment Q of +231 mb (Stone, IAEA, INDC(NDS)-0833, 2021).", "The hyperfine field rests on the calculated magnetic order, leaves out its orbital and dipolar parts, which can be as large, and isn't given as a value. In our tests on two oxides, with parallel spins, it was 0.9 and 2.9 times the measured one.", "The isomer shift is against Ru metal, from the density at the nucleus by a straight line that is fitted to the measured shifts of 11 sites. Four of those are complex ions, which we calculated in salts of our own choice. We haven't compared this nucleus's calculated couplings with measured ones.", "The gradients are those of the magnetic state, whose order, uneven filling of the orbitals or slight distortion can give a site a gradient or an asymmetry that the structure's symmetry forbids.", "The remaining notes are on the crystal's structure and ground state.", "r²SCAN puts the magnetic metals Cr, Fe and Co too low in energy beside many of their compounds, so one that has been made can seem unstable, most of all where that element is among its competing phases.", "r²SCAN can give a metal moments that are too large, or that the real one lacks, and can choose the wrong order."], "values": {"sites": {"Ru": {"isomer_shift_mm_per_s": 0.2, "quadrupole_coupling_mm_per_s": 0.26, "Vzz_1e21_V_per_m2": 3.37, "asymmetry": 0.5, "Vzz_axis": "at 55° to its shortest bond (to Fe)", "contact_hyperfine_field_T": null}}}, "structure": {"cell": {"a": 5.208, "c": 12.104}, "sites": [["Sc", "6c", 0, 0, 0.3749], ["Fe", "3a", 0, 0, 0], ["Ru", "9d", 0.5, 0, 0.5]], "relaxed_in": "r²SCAN", "starting_structure": "a calculated one from the Alexandria database"}, "ground_state": {"method": "r²SCAN", "program": "dft", "energy_above_hull_meV_per_atom": 24, "magnetic_order": "ferromagnetic"}, "notes_on_the_results": {"notes": ["At Ru the calculation gives a contact hyperfine field of −6.3 T, counted as positive along the crystal's net spin moment.", "By Löwdin's projections, Ru's d orbitals hold 7.41 electrons, and dxy + dx²−y² − (dxz + dyz)/2 − dz² is −0.13, with z along the axis of Vzz. These counts move charge from anions to cations, so they compare only between sites with like neighbours, and to about 0.03 electron. A positive imbalance makes Vzz more positive, but uneven p orbitals, which aren't counted, often outweigh it."]}, "run_times": {"this_property": ["r²SCAN single point with electric field gradients, 2 runs (6 atoms, spin-polarised): 28 s (13×13×13 k-mesh) and 50 s (16×16×16 k-mesh) on 16 vCPUs.", "r²SCAN single point (6 atoms, 1,024 k-points, spin-polarised): 58 s on 4 vCPUs (AMD EPYC).", "Together these used 25 vCPU-minutes."]}}